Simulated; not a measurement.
{"formula": "MnPtGa", "space_group": "P6_3/mmc", "property": "dilute substitutional solute", "of": {"solute": "Zr"}, "method": {"name": "r²SCAN supercell, relaxed in a fixed cell and corrected for its strain", "program": "dft", "known_error": "In pure non-magnetic metals, plain r²SCAN missed 22 measured heats of solution by 0.13 eV on average and up to 0.5, 32 changes of volume by 0.6 Å³ and up to 3.8, with transition metals' the worst, and 18 bindings with a vacancy by 0.07 eV and up to 0.2, and all three heats at saturation were 0.3 to 0.7 eV too high; no compound was checked; no magnet was checked in this functional."}, "notes": ["One atom of Zr took the place of one of Mn or Ga or Pt in a ferromagnetic supercell of 48 atoms that repeats every 9.3 Å, and the atoms were relaxed in the fixed cell. Each of three unlike sites was calculated.", "The values leave out spin–orbit coupling.", "The remaining notes are on the crystal's structure and ground state.", "r²SCAN can give a metal moments that are too large, or that the real one lacks, and can choose the wrong order.", "r²SCAN's large moments on Mn made several metals' volumes over 5% too large in our tests."], "structure": {"cell": {"a": 4.326, "c": 5.577}, "sites": [["Mn", "2a", 0, 0, 0], ["Pt", "2c", "1/3", "2/3", 0.25], ["Ga", "2d", "1/3", "2/3", 0.75]], "relaxed_in": "r²SCAN", "starting_structure": "a measured one from the Crystallography Open Database"}, "values": {"replaces": "Mn", "heat_of_solution_from_its_element_eV": -1.27, "chemical_potential_of_the_replaced_atom_for_that_heat_from_its_element_eV": -0.53, "heat_of_solution_at_saturation_eV": 0.53, "change_of_volume_Å3_per_solute_atom": 7.4}, "ground_state": {"method": "r²SCAN", "program": "dft", "energy_above_hull_meV_per_atom": 0, "magnetic_order": "ferromagnetic"}, "notes_on_the_results": {"notes": ["Its heat of solution on Mn is −1.27 eV, counted from ω-Zr (space group P6/mmm, lower in r²SCAN than its usual form), so dissolving it gives off heat. That is for the growth of the host that favours the solute most, with a chemical potential, counted from the element at 0 K, of −0.53 eV for Mn, in equilibrium with solid PtGa₂ from the Materials Project and solid MnPt from the Materials Project. The heat would be 0.08 eV on Ga and 0.42 eV on Pt, in the growth that favours each. So those differences needn't be site preferences. The Zr prefers the site of Mn to that of Ga by 1.35 eV where the host is grown poorest in Mn or Ga or Pt. At saturation the heat on Mn is 0.53 eV, with chemical potentials, counted from the elements at 0 K, of −1.46 eV for Zr and −0.18 eV for Mn, in equilibrium with solid ZrPtGa from the Materials Project. The higher the heat at saturation, the less dissolves.", "With the Zr on Mn, relaxing moves the nearest atoms: 2 Mn by 0.06 Å outwards; 6 Pt by 0.02 Å outwards; 6 Ga by 0.08 Å outwards. The Zr stays on the site, and as nearest neighbours has 2 Mn at 2.85 Å, 6 Pt at 2.88 Å and 6 Ga at 2.94 Å. By the cell's stress and the host's bulk modulus, each atom of Zr would swell the crystal by 7.4 Å³, or 49% of a mean atom's volume. For the fixed cell's strain, 0.02 eV has been taken off its energy there. The Zr has next to no moment. It changes the crystal's net moment by −4.27 μB.", "On Ga the Zr would change the volume by +10.3 Å³, has a moment of 0.16 μB against the host's, and has 5 Pt at 2.62 to 3.11 Å and 6 Mn at 2.89 to 3.08 Å. On Pt it would change the volume by +8.5 Å³, has a moment of 0.37 μB against the host's, and has 5 Ga at 2.68 to 3.11 Å and 6 Mn at 2.89 to 3.05 Å.", "No site between the atoms was calculated. Each cell was relaxed again after the Zr had been pushed 0.3 Å off its place, so that no symmetry could hold it. That lowered the cell's energy by 0.08 eV for the lone Zr on Ga and 0.03 eV for the lone Zr on Pt, and the results above are for those forms. A lower form may still have been missed. Zero-point motion and the entropy of vibrations are left out."]}, "run_times": {"this_property": ["Choice of a supercell: 2 s on 16 vCPUs (Intel Xeon).", "r²SCAN single point (6 atoms, 1,536 k-points, spin-polarised): 3.2 min on 4 vCPUs (Intel Xeon 6975P-C).", "r²SCAN single point, 17 runs (spin-polarised): from 41 s (48 atoms, 3×3×3 k-mesh) to 13 min (48 atoms, 192 k-points) on 16 vCPUs, summing to 54 min.", "r²SCAN relaxation in a fixed cell, 11 runs (48 atoms, 3×3×3 k-mesh, spin-polarised): from 48 s (4 steps) to 2.8 min (6 steps) on 16 vCPUs, summing to 20 min.", "Together these used 20 vCPU-hours.", "Its runs, timed or not, include those on the perfect crystal, but not any shared ones behind its elements' energies and its competing phases."]}}